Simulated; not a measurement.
{"formula": "MgCdS2", "space_group": "P3m1", "property": "phonon spectrum", "method": {"name": "harmonic phonons by finite displacements in r²SCAN", "program": "The DFT code for the forces and phonopy 4.13 for the interpolation, with our own scripts for the force constants and sums", "known_error": "In our tests of r²SCAN on insulators without moments, the highest optical frequency at Γ, without any longitudinal shift, was typically 1.3% from the measured one (91 crystals) and the entropy at 298 K 1.2% (62), with nine in ten within about 6 and 4%, but one soft polar mode was 30% too low."}, "notes": ["The force constants are from frozen waves at 8 distinct wavevectors, on a superlattice that is at least 13 Å across.", "The LO–TO splitting is from Born charges and ε∞ found by perturbation theory with r²SCAN.", "The optical frequencies at Γ are without the shift of the longitudinal modes.", "The sums over the modes are given whether or not the crystal survives to each temperature, and leave out anharmonicity and thermal expansion.", "An instability between the calculated wavevectors could be missed, as could a weak one to a uniform strain.", "The Debye temperature is that of a Debye spectrum with the same mean frequency, and can lie far from the usual one, which rests on the sound waves.", "The dispersion's lines are in the reciprocal axes of the conventional cell, and run from Γ up to the wave that doubles the primitive cell. A point with * is interpolated, which is least sure for the lowest branches, and can make a real mode imaginary. At ζ = 0 the longitudinal modes have their shift for that direction.", "The remaining notes are on the crystal's structure and ground state.", "The gap in r²SCAN is typically 20 to 30% too narrow, by our tests."], "values": {"has_imaginary_modes": false, "highest_frequency_cm-1": 389, "optical_frequencies_at_gamma_cm-1": [65, 65, 188, 245, 245, 281, 325, 325, 329], "highest_longitudinal_frequency_at_gamma_cm-1": 389, "frequencies_at_zone_boundary_cm-1": {"A": [37, 37, 62, 62, 97, 172, 244, 244, 297, 325, 325, 388], "M": [45, 70, 107, 109, 180, 240, 266, 276, 295, 320, 325, 328], "L": [52, 57, 79, 113, 187, 249, 266, 280, 297, 313, 319, 341]}, "dispersion_cm-1": {"(ζ, 0, 0)": {"ζ = 0": [0, 0, 0, 65, 65, 188, 245, 266, 281, 325, 329, 379], "ζ = 1/8*": [23, 26, 53, 73, 98, 188, 249, 270, 282, 324, 327, 377], "ζ = 1/4": [39, 49, 84, 91, 151, 192, 257, 271, 289, 322, 322, 367], "ζ = 3/8*": [45, 65, 101, 105, 175, 222, 263, 271, 295, 320, 320, 348], "ζ = 1/2": [45, 70, 107, 109, 180, 240, 266, 276, 295, 320, 325, 328]}, "(ζ, ζ, 0)": {"ζ = 0": [0, 0, 0, 65, 65, 188, 245, 266, 281, 325, 329, 379], "ζ = 1/6*": [52, 54, 87, 111, 157, 196, 263, 270, 290, 320, 325, 359], "ζ = 1/4": [65, 69, 102, 146, 175, 224, 267, 278, 292, 316, 325, 335], "ζ = 1/3*": [71, 73, 106, 164, 178, 237, 264, 285, 292, 310, 325, 327], "ζ = 1/2": [45, 70, 107, 109, 180, 240, 266, 276, 295, 320, 325, 328]}, "(0, 0, ζ)": {"ζ = 0": [0, 0, 0, 65, 65, 197, 245, 245, 296, 325, 325, 389], "ζ = 1/8*": [13, 13, 33, 65, 65, 195, 245, 245, 296, 325, 325, 389], "ζ = 1/4*": [25, 25, 63, 64, 64, 187, 244, 244, 296, 325, 325, 389], "ζ = 3/8*": [34, 34, 63, 63, 87, 177, 244, 244, 297, 325, 325, 388], "ζ = 1/2": [37, 37, 62, 62, 97, 172, 244, 244, 297, 325, 325, 388]}}, "density_of_states": {"bin_width_cm-1": 20, "percent_of_modes": [0, 2, 10, 9, 7, 4, 2, 2, 5, 4, 1, 3, 5, 13, 9, 4, 15, 3, 2, 0]}, "mean_frequency_cm-1": 209, "mean_frequency_by_element_cm-1": {"Mg": 251, "Cd": 100, "S": 242}, "debye_temperature_of_the_mean_frequency_K": 401, "widest_gap_cm-1": 12, "branch_groups": [{"branches": 9, "range_cm-1": [0, 298], "kinetic_energy_percent": {"S": 52, "Cd": 33, "Mg": 15}}, {"branches": 3, "range_cm-1": [310, 389], "kinetic_energy_percent": {"Mg": 55, "S": 45}}], "zero_point_energy_meV_per_atom": 38.9, "vibrational_free_energy_meV_per_atom": {"50 K": 38, "100 K": 34, "200 K": 17, "298 K": -10, "600 K": -135, "1000 K": -359}, "vibrational_entropy_J_per_K_mol_atoms": {"50 K": 4.1, "100 K": 10.6, "200 K": 22.2, "298 K": 30.8, "600 K": 47.3, "1000 K": 59.8}, "isochoric_heat_capacity_J_per_K_mol_atoms": {"50 K": 6.4, "100 K": 12.9, "200 K": 20.1, "298 K": 22.5, "600 K": 24.3, "1000 K": 24.7}, "isochoric_specific_heat_at_298_K_J_per_g_K": 0.449, "mean_on_site_force_constant_N_per_m": {"Mg": 104, "Cd": 101, "S": 125}, "rms_displacement_along_one_axis_at_298_K_Å": {"Mg": 0.116, "Cd": 0.128, "S": 0.112}, "rms_displacement_along_one_axis_at_0_K_Å": {"Mg": 0.06, "Cd": 0.046, "S": 0.054}, "rms_displacement_by_axis_at_298_K_Å": {"Mg": {"c": 0.121, "perpendicular to c": 0.114}, "Cd": {"c": 0.128, "perpendicular to c": 0.128}, "S": {"c": 0.112, "perpendicular to c": 0.112}}}, "structure": {"cell": {"a": 4.093, "c": 6.627}, "sites": [["Mg", "1a", 0, 0, 0], ["Cd", "1b", "1/3", "2/3", 0.4938], ["S", "1a", 0, 0, 0.6296], ["S", "1b", "1/3", "2/3", 0.1094]], "relaxed_in": "r²SCAN", "starting_structure": "a calculated one from the Open Quantum Materials Database"}, "ground_state": {"method": "r²SCAN", "program": "dft", "energy_above_hull_meV_per_atom": 16, "magnetic_order": "none"}, "notes_on_the_results": {"notes": ["The zone's boundary is listed only where a wave doubles the cell. The softest mode there has 81% of its kinetic energy on Cd and 19% on S, and moves the atoms mostly perpendicular to c. Cd moves furthest."]}, "run_times": {"this_property": ["r²SCAN single point, 29 runs: from 5 s (4 atoms, 288 k-points) to 45 s (8 atoms, 144 k-points) on 4 vCPUs, summing to 10 min.", "r²SCAN single point, 28 runs (16 atoms, 72 k-points): 8 to 20 s each on 16 vCPUs, summing to 5.7 min.", "r²SCAN DFPT permittivity and Born charges with their ground state (4 atoms, 196 k-points, further k-points of its own for the field's response): 16 s on 4 vCPUs (AMD EPYC).", "phonopy, phonon spectrum and thermal properties from given force constants (4 atoms): 1 s on 4 vCPUs (Intel Xeon).", "phonopy, phonon density of states from given force constants (4 atoms): 1 s on 4 vCPUs (Intel Xeon).", "phonopy, phonon dispersion from given force constants (4 atoms): 1 s on 4 vCPUs (Intel Xeon).", "Together these used 2.2 vCPU-hours."]}}